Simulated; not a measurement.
{"formula": "Cs2Al2O(PO4)2", "space_group": "P-1", "property": "relaxed structure and formation energy", "method": {"name": "r²SCAN", "program": "dft", "known_error": "On oxides and halides in our tests, it missed measured formation enthalpies by 0.07 eV per atom and volumes by 1% on average. Its competing phases and elements may have used one too. Put on one zero, their energies agreed within 0.13 meV per atom in nine of ten, but about one magnetic run in fifty ended in another state."}, "notes": ["A learned potential took the relaxation's first steps, and DFT finished it. No distortion of lower symmetry was looked for, except any that an order of spins or orbitals brings, so the crystal may be unstable against one.", "The hull is built from a list of measured and predicted phases of these elements, in the same method. Most of those were relaxed by a learned potential and then loosely by DFT, which in a few left the potential's cell as it was.", "A label such as O1 counts that element's sites, in the structure's order.", "The formation energy is relative to bcc Cs, fcc Al, black P (measured enthalpies usually start from red P or else from white P, which lies higher) and O₂ molecules.", "Our list of phases has no other structure of this formula, so none was compared.", "The gap in r²SCAN is typically 20 to 30% too narrow, by our tests."], "structure": {"cell": {"a": 4.928, "b": 7.148, "c": 8.073, "alpha": 96.43, "beta": 106.9, "gamma": 108.73}, "sites": [["Cs", "2i", 0.2278, 0.7983, 0.6504], ["Al", "2i", 0.1525, 0.2362, 0.969], ["P", "2i", 0.384, 0.6488, 0.2256], ["O", "1a", 0, 0, 0], ["O", "2i", 0.0893, 0.696, 0.2002], ["O", "2i", 0.2804, 0.4143, 0.1724], ["O", "2i", 0.4001, 0.2643, 0.5876], ["O", "2i", 0.4805, 0.2605, 0.9125]], "relaxed_in": "r²SCAN", "before_relaxation": {"source": "a calculated one from the Materials Project", "space_group": "P-1", "cell": {"a": 4.988, "b": 7.22, "c": 8.24, "alpha": 96.77, "beta": 106.96, "gamma": 108.6}, "sites": [["Cs", "2i", 0.2283, 0.7955, 0.6495], ["Al", "2i", 0.1481, 0.2349, 0.9672], ["P", "2i", 0.3887, 0.6499, 0.2256], ["O", "1a", 0, 0, 0], ["O", "2i", 0.0974, 0.7002, 0.1999], ["O", "2i", 0.2811, 0.4153, 0.1688], ["O", "2i", 0.4002, 0.2677, 0.5881], ["O", "2i", 0.4704, 0.2571, 0.9074]]}}, "values": {"formation_energy_eV_per_atom": -2.795, "energy_above_hull_meV_per_atom": 0, "cohesive_energy_eV_per_atom": 5.52, "band_gap_eV": 5.76, "gap_is_direct": false, "least_direct_gap_eV": 5.89, "density_g_per_cm3": 3.48, "volume_Å3_per_atom": 16.73, "magnetic_order": "none", "dimensions_of_bonding": 3, "is_polar": false, "nearest_neighbours_Å": {"P–O": 1.49, "Al–O": 1.69, "Cs–O": 2.99}, "neighbours": {"Cs": "10 O at 2.99 to 3.72 Å [2 more O at 3.83 to 3.86 Å]", "Al": "4 O (1 at 1.69, 1 at 1.76 and 2 at 1.77 Å) [AlO₄ tetrahedron, angles 106 to 115°]", "P": "4 O (1 at 1.49, 1 at 1.55 and 2 at 1.56 Å)", "O1": "2 Al at 1.69 Å (180° apart) and 4 Cs (2 at 3.64 and 2 at 3.72 Å)", "O2": "1 P at 1.56 Å, 1 Al at 1.76 Å (P–O–Al 135°) and 1 Cs at 3.44 Å", "O3 and O5": "1 P at 1.55 to 1.56 Å, 1 Al at 1.77 Å (P–O–Al 134 to 136°) and 2 Cs at 3.28 to 3.53 Å", "O4": "1 P at 1.49 Å and 3 Cs (1 at 2.99, 1 at 3.10 and 1 at 3.30 Å)"}, "shortest_distances_of_other_pairs_Å": {"Al–Al": 3.39, "Cs–P": 3.66, "Cs–Al": 3.75}, "lowest_mixture_of_other_formulas": [{"formula": "CsAlP2O7", "space_group": "P2_1/c", "share_of_atoms": 0.489, "formation_energy_eV_per_atom": -2.704, "structure_is_by_analogy": true}, {"formula": "Cs4P2O7", "space_group": "P6_3/mmc", "share_of_atoms": 0.289, "formation_energy_eV_per_atom": -2.413, "structure_is_by_analogy": true}, {"formula": "Al2O3", "space_group": "R-3c", "share_of_atoms": 0.222, "formation_energy_eV_per_atom": -3.308, "structure_is_from": "the Materials Project"}], "energy_above_that_mixture_meV_per_atom": -41}, "measured": ["Measured on Cs2Al2P2O9 (triclinic): density 3.502 g/cm³ (single crystal, calculated from X-ray cell)."], "notes_on_the_results": {"notes": ["Through its 4 O, Al shares corners with 1 Al (Al–O–Al 180°) and 3 P. Through its 4 O, P shares corners with 3 Al. That count leaves out Cs.", "The relaxed crystal is itself among the listed phases, one from the Materials Project, and the Materials Project or the COD lists a sample in its space group.", "No moments survive from a start with parallel spins.", "The band gap is indirect, from the zone-boundary point k = (0.5, −0.5, 0) to Γ. The least direct gap lies at Γ. Here k is in the reciprocal axes of the conventional cell."]}, "run_times": {"relaxation_and_ground_state": ["r²SCAN single point, 2 runs (15 atoms): 7 s (48 k-points, spin-polarised) and 10 s (168 k-points) on 16 vCPUs (AMD EPYC).", "r²SCAN relaxation (15 atoms, 48 k-points, 5 steps): 10 s on 16 vCPUs (AMD EPYC).", "r²SCAN single point with band energies, 2 runs (15 atoms, 48 k-points): 7 s (bands at 37 k-points) and 12 s (bands at 146 k-points) on 16 vCPUs (AMD EPYC).", "r²SCAN single point with band energies (15 atoms, 48 k-points, bands at 15 k-points): 11 s on 4 vCPUs (AMD EPYC).", "Together these used 13 vCPU-minutes."]}}